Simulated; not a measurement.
{"formula": "Ca3Ag2", "space_group": "Immm", "property": "electric field gradients and quadrupole couplings", "method": {"name": "r²SCAN", "program": "dft", "known_error": "In our tests on 74 crystals, 83 quadrupole couplings of various elements lay typically 10% from the measured ones, and within 25% four times in five, though small ones can be far off."}, "notes": ["The gradients are for atoms at rest. Vzz is the tensor's principal value of largest size. A coupling is the size of eQVzz/h, for the isotope's tabulated quadrupole moment Q (Stone, IAEA, INDC(NDS)-0833, 2021). A site's number counts its element's sites in the structure's order."], "caution": "Some of these results are doubtful; see the notes after them.", "structure": {"cell": {"a": 4.614, "b": 6.803, "c": 9.298}, "sites": [["Ca", "2a", 0, 0, 0], ["Ca", "4j", 0.5, 0, 0.3001], ["Ag", "4h", 0, 0.2029, 0.5]], "relaxed_in": "r²SCAN", "starting_structure": "a calculated one from the Alexandria database"}, "values": {"sites": {"Ca1": {"Vzz_1e21_V_per_m2": 4.18, "asymmetry": 0.02, "Vzz_axis": "along c", "isotope": "43Ca", "quadrupole_coupling_size_MHz": 4.12, "highest_NQR_line_MHz": 0.883}, "Ca2": {"Vzz_1e21_V_per_m2": -0.13, "asymmetry": 0.16, "Vzz_axis": "along b", "isotope": "43Ca", "quadrupole_coupling_size_MHz": 0.124, "highest_NQR_line_MHz": 0.026}, "Ag": {"Vzz_1e21_V_per_m2": 3.73, "asymmetry": 0.53}}}, "ground_state": {"method": "r²SCAN", "program": "dft", "energy_above_hull_meV_per_atom": 46, "magnetic_order": "none"}, "notes_on_the_results": {"notes": ["At Ca2, a coarser mesh of k-points changes the gradient by 10%.", "At Ag, a coarser mesh of k-points may change the gradient by up to a quarter, or by 0.04 × 10²¹ V/m² where it is small.", "The remaining notes are on the crystal's structure and ground state.", "Another structure of this formula, one built by analogy in space group R-3, lies 46 meV per atom below the crystal."]}, "run_times": {"this_property": ["r²SCAN single point with electric field gradients (5 atoms, 2,592 k-points): 11 s on 16 vCPUs (AMD EPYC).", "r²SCAN single point with electric field gradients (5 atoms, 1,536 k-points): 37 s on 4 vCPUs (Intel Xeon).", "Together these used 5.4 vCPU-minutes."]}}